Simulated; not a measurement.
{"formula": "AgGa4Se7", "space_group": "Pmn2_1", "property": "orbital make-up of the electronic states", "method": {"name": "r²SCAN+rVV10, with Löwdin's projections of the states", "program": "our DFT code", "known_error": "In our tests on 61 crystals, our DFT code and VASP agreed within 0.05 eV on a centre and 1 point on a share nine times in ten, but another choice of orbitals often changes a share by 10 to 60% of itself, and typically moves a centre by 0.1 eV, or by 0.3 for an early metal's d and 0.7 for a metal's p."}, "notes": ["Our DFT code projects the states on free atoms' orbitals, made orthogonal by Löwdin's method, and our own script averages over energy, so counts and shares are approximate.", "A shell's centre is the mean energy of the middle 80% of its filled states, over all its element's atoms, and its marks are the means around their 10% and 90% points. Its count includes its share of the bonds, so a formally empty shell has one too.", "Energies are from the Fermi level, and states are counted down to −12 eV, or −17 for Ga 4s, Ga 4p and Se 4p. A shell may have gaps between its marks, so its centre is a mean and needn't be a level. Weight in a distant band can pull a mark far out, and the centre too.", "Densities of states are of both spins, and are converged to about 5%, except beside narrow peaks and in dips. Those at the Fermi level are averaged over about 0.1 eV, so beside a steep edge they take in its tail.", "The rest of the states lies in shells that aren't named, such as most elements' outer s, or in no orbital, as between the atoms. Most metals' empty p shells aren't projected on, so their neighbours' counts and shares take in part of that weight.", "These states are calculated without spin–orbit coupling, which would split Se 4p.", "The remaining notes are on the crystal's structure and ground state.", "r²SCAN+rVV10 can give a metal moments that are too large, or that the real one lacks, and can choose the wrong order."], "caution": "The crystal's structure or ground state is in some doubt; see the notes after the results.", "values": {"filled_shells": {"Ag 4d": {"electrons_per_atom": 9.8, "centre_eV": -3.32, "lower_mark_eV": -4.2, "upper_mark_eV": -1.6}, "Ga 4s": {"electrons_per_atom": 1.0, "centre_eV": -7.3, "lower_mark_eV": -13.6, "upper_mark_eV": -4.2}, "Ga 4p": {"electrons_per_atom": 1.7, "centre_eV": null, "lower_mark_eV": null, "upper_mark_eV": -1.7}, "Se 4p": {"electrons_per_atom": 4.4, "centre_eV": -2.68, "lower_mark_eV": -5.8, "upper_mark_eV": -0.8}}, "states_at_the_fermi_level_per_eV_per_atom": 0.063, "mean_states_per_eV_per_atom_in_ranges_from_the_fermi_level": {"−1.5 to 0 eV": 0.57, "−0.3 to 0 eV": 0.13, "0 to 0.3 eV": 0.18, "0 to 1.5 eV": 0.056}, "shares_at_the_fermi_level_percent": {"Se 4p": 86, "Ga 4p": 4, "Ag 4d": 4, "Ga 4s": 1, "the rest": 5}, "states_at_the_fermi_level_per_eV_per_atom_of_its_element": {"Ag 4d": 0.027, "Ga 4s": 0.002, "Ga 4p": 0.008, "Se 4p": 0.094}}, "structure": {"cell": {"a": 14.629, "b": 6.846, "c": 6.384}, "sites": [["Ag", "2a", 0, 0.2268, 0], ["Ga", "4b", 0.1267, 0.3297, 0.4573], ["Ga", "4b", 0.2357, 0.8234, 0.4421], ["Se", "2a", 0, 0.1179, 0.3835], ["Se", "4b", 0.1054, 0.6492, 0.305], ["Se", "4b", 0.1417, 0.3791, 0.8281], ["Se", "4b", 0.2361, 0.8429, 0.8291]], "relaxed_in": "r²SCAN+rVV10", "starting_structure": "a calculated one from the Alexandria database"}, "ground_state": {"method": "r²SCAN+rVV10", "program": "our DFT code", "energy_above_hull_meV_per_atom": 101, "magnetic_order": "ferromagnetic", "kind_of_order_is_decided_in_this_method": false}, "notes_on_the_results": {"notes": ["Part of Ga 4p lies far down, among the s bands, which pull its lower mark down to −13.2 eV, and can pull its centre too, which comes out at −5.74 eV, so neither is given as a value.", "Within 1.5 eV of the Fermi level the density of states, per eV and atom and averaged over about 0.1 eV, is highest (0.93) at −1.20 eV. Within 1.5 eV of the Fermi level it is lowest (0.000) at +1.20 eV.", "The remaining notes are on the crystal's structure and ground state.", "The magnetic order is undecided, since the lowest states are too close to rank with confidence.", "The ground state's bands, in r²SCAN+rVV10, touch or overlap only slightly, and that functional can close a real gap."]}, "run_times": {"this_property": ["Our DFT code, r²SCAN+rVV10 single point with density of states (24 atoms, 90 k-points, 550-point k-mesh for the density of states, spin-polarised): 11 min on 16 vCPUs (Intel Xeon)."]}}